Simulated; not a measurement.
{"formula": "MgHf2Au6", "space_group": "C2/m", "property": "Bader charges", "method": {"name": "r²SCAN, with Bader's analysis of the density", "program": "our DFT code", "known_error": "In our tests on over 100 crystals, our DFT code's and VASP's mean charges of an element differed by 0.01 e in the median, and by about 0.3 e at most, in perchlorates, where our DFT code's match a calculation with all the electrons."}, "notes": ["Sites are numbered by element in the order of the structure's list, and are given only where an element's atoms differ by 0.05 e or more.", "A Bader charge is not an oxidation state: in a salt it's usually smaller, and in an alloy it also counts how the atoms share the space.", "Our own script averages the atoms' charges, and gives any maximum of the density on a bond between two like atoms of a non-metal or metalloid to those atoms.", "Electrons between the atoms, as in an electride, count as an atom's unless the density has a maximum there.", "The values leave out spin–orbit coupling."], "structure": {"cell": {"a": 4.962, "b": 15.212, "c": 4.981, "beta": 119.37}, "sites": [["Mg", "2a", 0, 0, 0], ["Hf", "4h", 0, 0.163, 0.5], ["Au", "4i", 0.3282, 0, 0.6703], ["Au", "8j", 0.1672, 0.3332, 0.8312]], "relaxed_in": "r²SCAN", "starting_structure": "a calculated one from the Alexandria database"}, "values": {"mean_charges_e": {"Mg": 1.64, "Hf": 1.9, "Au": -0.91}, "charges_of_unlike_sites_e": {"Au1": -0.85, "Au2": -0.93}, "mean_basin_volumes_Å3": {"Mg": 5.6, "Hf": 13.0, "Au": 22.0}}, "ground_state": {"method": "r²SCAN", "program": "our DFT code", "energy_above_hull_meV_per_atom": 16, "magnetic_order": "none"}, "run_times": {"this_property": ["Our DFT code, r²SCAN single point with Bader charges (9 atoms, 600 k-points): 19 s on 16 vCPUs (AMD EPYC)."]}}